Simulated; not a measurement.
{"material": "amorphous Hf₀.₈Al₀.₂O₁.₉ on SiGe₃", "family": "amorphous insulators on silicon, germanium and other cubic channels", "design": {"channel": "SiGe3", "host": "Hf", "guest": "Al", "share": 0.2, "nitrogen": 0}, "what": "one cell of amorphous Hf₀.₈Al₀.₂O₁.₉", "formula": "Al8Hf32O76", "method": "Quenched from the melt with the learned potential PET-MAD, which also gave the vibrations, and relaxed with its cell in r²SCAN (our DFT code). The gap with vibrations is from one snapshot, so its difference from the gap at rest is noisy. A gap is at Γ. It passes over one filled level for every 20 anions, and up to as many empty ones that are spread over fewer than ten atoms. The optical permittivity is from r²SCAN in VASP.", "check_against_measurements": {"summary": "This method failed its check, against internal photoemission from one group on 12 channels and photoemission from seven groups on silicon. Between channels, a change in the insulator's conduction edge over the channel's valence edge was 0.68 eV off (root mean square), where 0.5 was allowed and predicting no change gives 0.70. A change of insulator was 0.69 eV off for electrons, against 0.64, and 0.87 for holes, against 0.92. Without silica, both were about twice as far off as predicting no change. Against internal photoemission, the conduction edges of insulators other than silica lay 0.5 eV too low on silicon, on average, and 0.5 eV too high on germanium. Barriers for holes were 0.7 eV too high on average, and Al₂O₃'s and HfO₂'s on silicon 0.9 to 2.3 eV too high. Nine of the alloy channels weren't compared, SiGe among them. The channel's gap, which the barrier for electrons subtracts, is unchecked, as are the density, the permittivity and the bonds.", "properties": {}}, "caveats": ["By our own rule, a cell is partly crystallised if its cations' strongest Bragg peak is over half a perfect crystal's. Glassy ones have 0.15 to 0.4 of it, and some lie between.", "The hybrid's gaps of these glasses can miss those of real films by about 2 eV either way. Silica's is 9.9 eV against a measured 8.9 (Afanas'ev and Stesmans, 2000)."], "quench_ps": 13.8, "partly_crystallised": false, "density_g_cm3": 7.901, "optical_permittivity_zz": 3.851, "gap_ev": {"r2scan": 4.499, "hse06": 5.578, "dielectric_dependent_pbe0": 6.429, "dielectric_dependent_pbe0_with_vibrations": 6.259}, "cations": {"Al": {"anions_around": 4.5, "median_bond_angstrom": 1.789}, "Hf": {"anions_around": 6.281, "median_bond_angstrom": 2.099}}, "largest_force_left_ev_angstrom": 0.024, "structure_from_learned_potential": {"lattice_angstrom": [[11.47, 0.0, 0.0], [0.0, 11.47, 0.0], [0.0, 0.0, 11.47]], "sites_fractional": [["O", 0.2892, 0.624, 0.2348], ["O", 0.5153, 0.3453, 0.5425], ["O", 0.3064, 0.5273, 0.4312], ["O", 0.6963, 0.218, 0.5974], ["Hf", 0.4839, 0.9144, 0.4589], ["O", 0.2959, 0.237, 0.6405], ["O", 0.2315, 0.4608, 0.6869], ["Hf", 0.0032, 0.4035, 0.1648], ["Hf", 0.2566, 0.707, 0.3943], ["Hf", 0.1394, 0.6131, 0.6996], ["O", 0.7586, 0.145, 0.363], ["Al", 0.1085, 0.8515, 0.0215], ["Hf", 0.1255, 0.2603, 0.3577], ["O", 0.1311, 0.851, 0.424], ["Hf", 0.0156, 0.9742, 0.5094], ["O", 0.1247, 0.6473, 0.5233], ["Hf", 0.6658, 0.753, 0.3009], ["Hf", 0.8447, 0.0196, 0.9943], ["Hf", 0.6102, 0.3414, 0.7023], ["Hf", 0.7146, 0.7005, 0.8864], ["O", 0.9945, 0.6977, 0.2938], ["O", 0.3523, 0.3878, 0.1053], ["O", 0.0365, 0.1404, 0.982], ["O", 0.2487, 0.7439, 0.7351], ["Hf", 0.9663, 0.7073, 0.4623], ["Hf", 0.2812, 0.071, 0.5852], ["O", 0.3185, 0.2859, 0.3564], ["O", 0.859, 0.3127, 0.1051], ["O", 0.5306, 0.7148, 0.2061], ["O", 0.8595, 0.0311, 0.5702], ["O", 0.7827, 0.5356, 0.8727], ["Al", 0.0579, 0.2891, 0.9372], ["O", 0.7228, 0.3485, 0.3146], ["O", 0.5093, 0.1332, 0.4092], ["O", 0.9524, 0.3947, 0.9062], ["O", 0.2811, 0.1179, 0.0015], ["Hf", 0.7756, 0.3557, 0.9401], ["Hf", 0.9085, 0.731, 0.1474], ["O", 0.4119, 0.7505, 0.464], ["O", 0.2837, 0.0439, 0.7727], ["O", 0.4954, 0.2052, 0.1704], ["O", 0.7478, 0.7334, 0.7218], ["O", 0.9718, 0.9925, 0.3394], ["O", 0.6888, 0.0028, 0.7056], ["O", 0.3768, 0.3642, 0.8868], ["Hf", 0.5632, 0.6337, 0.5579], ["O", 0.6045, 0.3567, 0.8789], ["O", 0.955, 0.8994, 0.0535], ["O", 0.9888, 0.1931, 0.6943], ["O", 0.3655, 0.606, 0.0167], ["O", 0.145, 0.1044, 0.4522], ["O", 0.6505, 0.4129, 0.0829], ["Hf", 0.9776, 0.5866, 0.9337], ["Hf", 0.079, 0.0652, 0.8028], ["O", 0.7884, 0.1806, 0.9003], ["O", 0.4964, 0.439, 0.2821], ["Hf", 0.1089, 0.327, 0.6661], ["O", 0.7079, 0.9252, 0.9527], ["O", 0.4483, 0.9955, 0.6116], ["O", 0.7873, 0.343, 0.743], ["O", 0.1438, 0.5518, 0.8765], ["Al", 0.5402, 0.0305, 0.7299], ["Hf", 0.8181, 0.145, 0.7179], ["O", 0.1279, 0.0001, 0.6442], ["Al", 0.5593, 0.8928, 0.9628], ["O", 0.1438, 0.4176, 0.2696], ["O", 0.4689, 0.9328, 0.0773], ["O", 0.8162, 0.0912, 0.1591], ["O", 0.3239, 0.9841, 0.4372], ["O", 0.1397, 0.1544, 0.2201], ["O", 0.2753, 0.8167, 0.9957], ["O", 0.1607, 0.247, 0.8287], ["O", 0.5073, 0.1828, 0.7436], ["O", 0.9576, 0.2897, 0.3024], ["Hf", 0.6528, 0.4885, 0.2441], ["Hf", 0.3447, 0.4115, 0.554], ["Hf", 0.8419, 0.5278, 0.6881], ["Hf", 0.8024, 0.9837, 0.3092], ["O", 0.1507, 0.9534, 0.1303], ["O", 0.9348, 0.545, 0.1063], ["Al", 0.1517, 0.0981, 0.0812], ["Hf", 0.3538, 0.1945, 0.8423], ["O", 0.4824, 0.1622, 0.9639], ["Al", 0.4133, 0.1776, 0.2989], ["O", 0.913, 0.0157, 0.8172], ["Hf", 0.2986, 0.8706, 0.8366], ["O", 0.6267, 0.6044, 0.4013], ["O", 0.3434, 0.0622, 0.2291], ["O", 0.9966, 0.4508, 0.6612], ["Al", 0.822, 0.2331, 0.2406], ["Hf", 0.38, 0.7456, 0.1267], ["O", 0.5631, 0.7396, 0.9516], ["Hf", 0.3241, 0.4542, 0.2687], ["O", 0.9524, 0.8286, 0.5932], ["O", 0.1269, 0.9172, 0.8803], ["O", 0.8577, 0.5962, 0.5303], ["O", 0.0645, 0.7061, 0.0406], ["O", 0.6043, 0.8112, 0.5597], ["O", 0.8044, 0.8265, 0.4293], ["O", 0.6156, 0.9235, 0.3449], ["Hf", 0.2738, 0.4776, 0.9696], ["O", 0.4776, 0.9334, 0.8354], ["O", 0.1287, 0.3722, 0.0434], ["O", 0.8535, 0.7166, 0.9761], ["Hf", 0.7722, 0.8696, 0.6085], ["Hf", 0.5026, 0.3241, 0.0345], ["Al", 0.4163, 0.0787, 0.0887], ["O", 0.6606, 0.5121, 0.6506], ["O", 0.7806, 0.8488, 0.1974], ["O", 0.4322, 0.5471, 0.6207], ["Hf", 0.6329, 0.2453, 0.4394], ["O", 0.1548, 0.3462, 0.5054], ["O", 0.9711, 0.6412, 0.7633], ["O", 0.294, 0.8307, 0.2646], ["O", 0.7602, 0.6294, 0.2136], ["Hf", 0.1973, 0.9781, 0.3006]]}, "structure_after_r2scan": {"lattice_angstrom": [[11.408, -0.315, 0.511], [-0.315, 11.313, 0.12], [0.511, 0.12, 11.667]], "sites_fractional": [["O", 0.2524, 0.6544, 0.2618], ["O", 0.5414, 0.3489, 0.5468], ["O", 0.3118, 0.5349, 0.4236], ["O", 0.7043, 0.2148, 0.6107], ["Hf", 0.5101, 0.8827, 0.4928], ["O", 0.3001, 0.2628, 0.587], ["O", 0.2452, 0.4625, 0.6555], ["Hf", 0.9904, 0.3806, 0.1434], ["Hf", 0.2738, 0.7355, 0.4105], ["Hf", 0.1497, 0.6048, 0.6955], ["O", 0.7447, 0.1188, 0.38], ["Al", 0.1018, 0.8494, 0.0117], ["Hf", 0.1115, 0.2602, 0.3396], ["O", 0.1189, 0.86, 0.4184], ["Hf", 0.0324, 0.0031, 0.5121], ["O", 0.13, 0.6628, 0.5283], ["Hf", 0.6182, 0.7406, 0.2812], ["Hf", 0.837, 0.0111, 0.0025], ["Hf", 0.6224, 0.3395, 0.7083], ["Hf", 0.713, 0.6973, 0.9027], ["O", 0.9617, 0.7108, 0.3065], ["O", 0.34, 0.372, 0.1045], ["O", 0.0288, 0.1301, 0.971], ["O", 0.2667, 0.7397, 0.7232], ["Hf", 0.9755, 0.7307, 0.4708], ["Hf", 0.3163, 0.0861, 0.5515], ["O", 0.2933, 0.3094, 0.3324], ["O", 0.8279, 0.3024, 0.1151], ["O", 0.5067, 0.7295, 0.1699], ["O", 0.8866, 0.0592, 0.5963], ["O", 0.7932, 0.5312, 0.8793], ["Al", 0.0508, 0.2795, 0.9032], ["O", 0.687, 0.3148, 0.3259], ["O", 0.4487, 0.1553, 0.4144], ["O", 0.9518, 0.394, 0.9307], ["O", 0.2738, 0.1028, 0.9895], ["Hf", 0.7699, 0.3503, 0.9522], ["Hf", 0.893, 0.7167, 0.155], ["O", 0.4569, 0.7403, 0.4098], ["O", 0.3063, 0.0433, 0.7412], ["O", 0.4994, 0.2109, 0.1667], ["O", 0.7662, 0.7434, 0.7461], ["O", 0.9844, 0.0207, 0.3484], ["O", 0.6969, 0.0097, 0.7292], ["O", 0.3815, 0.3674, 0.8829], ["Hf", 0.64, 0.6267, 0.5609], ["O", 0.6105, 0.3527, 0.8817], ["O", 0.9487, 0.8966, 0.0499], ["O", 0.9915, 0.2232, 0.7632], ["O", 0.3199, 0.5858, 0.0738], ["O", 0.1955, 0.0921, 0.4211], ["O", 0.6458, 0.4145, 0.0796], ["Hf", 0.9785, 0.5862, 0.9399], ["Hf", 0.0764, 0.0572, 0.7986], ["O", 0.7829, 0.1716, 0.9158], ["O", 0.4834, 0.4699, 0.2605], ["Hf", 0.1263, 0.3094, 0.6455], ["O", 0.7029, 0.8997, 0.964], ["O", 0.5172, 0.044, 0.5769], ["O", 0.7997, 0.3406, 0.7509], ["O", 0.1525, 0.5454, 0.8742], ["Al", 0.5504, 0.0435, 0.723], ["Hf", 0.8225, 0.1556, 0.7343], ["O", 0.1331, 0.0768, 0.6318], ["Al", 0.5493, 0.8825, 0.9494], ["O", 0.1262, 0.4197, 0.2484], ["O", 0.4543, 0.9325, 0.0623], ["O", 0.8125, 0.076, 0.1698], ["O", 0.3331, 0.9094, 0.5113], ["O", 0.1221, 0.1563, 0.2034], ["O", 0.2709, 0.8095, 0.9801], ["O", 0.1833, 0.2413, 0.8138], ["O", 0.5062, 0.1895, 0.7454], ["O", 0.939, 0.2822, 0.2897], ["Hf", 0.6491, 0.4667, 0.2457], ["Hf", 0.3821, 0.4393, 0.5382], ["Hf", 0.864, 0.5217, 0.7036], ["Hf", 0.8116, 0.9681, 0.3233], ["O", 0.1426, 0.9488, 0.1187], ["O", 0.9291, 0.5335, 0.118], ["Al", 0.1366, 0.0994, 0.0688], ["Hf", 0.3525, 0.1908, 0.8459], ["O", 0.477, 0.1658, 0.9634], ["Al", 0.3917, 0.2004, 0.2855], ["O", 0.9076, 0.0051, 0.8183], ["Hf", 0.303, 0.8701, 0.8202], ["O", 0.6477, 0.5965, 0.394], ["O", 0.327, 0.0783, 0.2187], ["O", 0.022, 0.4514, 0.6639], ["Al", 0.7994, 0.2172, 0.251], ["Hf", 0.3491, 0.76, 0.1277], ["O", 0.545, 0.7288, 0.9298], ["Hf", 0.3052, 0.4837, 0.2484], ["O", 0.9771, 0.8542, 0.611], ["O", 0.1291, 0.9101, 0.8674], ["O", 0.8508, 0.6162, 0.5542], ["O", 0.0593, 0.7023, 0.0446], ["O", 0.6233, 0.8037, 0.5891], ["O", 0.8314, 0.8562, 0.4661], ["O", 0.6235, 0.9098, 0.3592], ["Hf", 0.2647, 0.4619, 0.9722], ["O", 0.4808, 0.9342, 0.823], ["O", 0.1276, 0.3422, 0.0219], ["O", 0.8535, 0.7084, 0.9848], ["Hf", 0.7988, 0.8864, 0.6416], ["Hf", 0.4964, 0.3281, 0.0331], ["Al", 0.4096, 0.0779, 0.0829], ["O", 0.6813, 0.5092, 0.6786], ["O", 0.7746, 0.835, 0.2182], ["O", 0.4775, 0.5686, 0.6005], ["Hf", 0.6127, 0.2054, 0.4668], ["O", 0.0586, 0.2649, 0.5052], ["O", 0.9857, 0.6408, 0.7701], ["O", 0.3007, 0.8581, 0.2707], ["O", 0.7258, 0.6238, 0.1863], ["Hf", 0.1774, 0.9801, 0.282]]}, "run_times": ["r²SCAN and HSE06 on the channel's crystal in our DFT code (8 atoms): 227 s on 16 vCPUs (AMD EPYC).", "melt, quench and vibrations of the glass with PET-MAD, 6 runs (116 atoms): 1,861 to 2,797 s each on 4 vCPUs (AMD EPYC).", "r²SCAN relaxation of the glass in our DFT code, 6 runs (116 atoms): 190 to 754 s each on 16 vCPUs (AMD EPYC, Intel Xeon).", "levels of the glass in our DFT code, once with HSE06 and twice with dielectric-dependent PBE0, 6 runs (116 atoms): 586 to 992 s each on 16 vCPUs (AMD EPYC, Intel Xeon).", "melt and quench of the insulator on the channel with PET-MAD, 10 runs (220 atoms): 720 to 1,123 s each on 16 vCPUs (AMD EPYC, Intel Xeon).", "r²SCAN relaxation of the stack in our DFT code, 10 runs (220 atoms): 225 to 613 s each on 16 vCPUs (Intel Xeon)."]}